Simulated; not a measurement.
{"reaction": "[WO(OH)₃(H₂O)₂] + C₃H₄O₄ ⇌ [WO(C₃H₂O₄)(OH)(H₂O)₂] + 2 H₂O", "what": "Exchange of hydroxide, oxide or water for C₃H₄O₄, to give W(V) with 1 × malonate, at a net charge of 0", "ligand": {"name": "malonate", "as_a_neutral_molecule": "C₃H₄O₄", "SMILES_without_its_movable_protons,_and_with_its_donors_numbered": "[O-:1]C(=[O:2])CC([O-:3])=[O:4]"}, "about": "An equilibrium in water at 25 °C and infinite dilution, of the sort that decides what wet etches, cleans and polishes dissolve and keep in solution. A complex here has one central atom, and is given in its lowest form found, with whatever number of bound waters that has. Ions and ligands are crossed to fill series, so many of these species would really precipitate, polymerise or react further, or form too slowly to be seen, and none of that is considered.", "series": ["Exchange of hydroxide, oxide or water for C₃H₄O₄, to give M(V) with 1 × malonate, at a net charge of 0", "Exchange of hydroxide, oxide or water for L, with a charge of 0, to give W(V) with 1 × L, at a net charge of 0", "Exchange of hydroxide, oxide or water for C₃H₄O₄, to give W(V) with n × malonate, at a net charge of 0", "Exchange of hydroxide, oxide or water for C₃H₄O₄, to give W(V) with 1 × malonate, at a net charge of q"], "method": {"solvent": "There are two models of the water, both inside a continuum. The fuller one gives each solute 12 explicit outer waters, beyond any that are bound to its centre. The other has no outer waters. The continuum has no hydrogen bonds, and hydrates small or highly charged ions too weakly, so without outer waters a reaction that neutralises charge is often too favourable by many powers of ten.", "structures": "The learned potential OrbMol-v2, with a cheap continuum and corrections from DFT, searched the number of bound waters, the donors, the protons' places, the shape and the conformation. The lowest forms were then relaxed in B3LYP-D4 by PySCF, in C-PCM water with SMD's radii, with def2-SVP on H to F, def2-TZVP on heavier atoms (less the main groups' f functions), and diffuse functions on N, chalcogens and halogens. They were ranked by their free energy in ωB97M-V, the main method, less 8 kJ/mol for each bound water, which is our estimate of its gain from outer waters. The lowest was given outer waters, as were any close second and any likely form with one or two more bound waters, which may last only among outer ones. The lowest of those was then taken, by that method and the potential's vibrations, or by DFT's own where those were in doubt. It's used in every method. The model with no outer waters uses the form from which that cluster was begun, which needn't be its own lowest. Except under its clusters, a species is described below as it is with no outer waters.", "outer_waters": "The learned potential searched about 250 arrangements of the outer waters on that form, and B3LYP-D4 relaxed the whole of the likeliest cluster in which the solute keeps its protons and ligands. Its vibrations are from one-sided differences of DFT's forces, less the potential's estimate of their anharmonic error. A solute X has the chemical potential of X(H₂O)₁₂, less that of (H₂O)₁₂ at a twelfth of the liquid's concentration. One minimum so stands for the liquid's many arrangements. Bound waters may come off as it relaxes, which leaves more than 12 outer ones, and those further ones are subtracted at water's own chemical potential. The solute's conformation isn't searched again among the waters, so it may keep an inner hydrogen bond that they would really open. A free ligand, or an ion with only water's ligands, usually has the mean of two or three independent searches. Any CCSD(T) value with outer waters is ωB97M-V's, plus what CCSD(T) changes in the reaction without them, in which each proton is for this counted as H₃O⁺ less H₂O. There is none if a species has another form among the waters.", "free_energies": "All methods share the terms for nuclear motion: a rigid rotor with B3LYP-D4's unscaled harmonic vibrations, from differences of its forces, with Grimme's free-rotor entropy for modes under about 100 cm⁻¹. Small imaginary wavenumbers, which waters' nearly free turns often give, count as real. The terms include the spin's multiplicity and the symmetry number, which for a complex and its clusters is that of its donors on the nearest ideal polyhedron, halved if it's chiral and its ligand isn't. A linear complex has the whole molecule's, if that is larger. Other forms, conformers and orbital degeneracy aren't counted. Solutes are at 1 mol/L, and water is the pure liquid.", "stand_ins": "So it searched again, with a closed-shell element standing in for the centre, for the outer waters of [WO(OH)₃(H₂O)₂], and for the outer waters of [WO(C₃H₂O₄)(OH)(H₂O)₂]. DFT relaxed both results with the real element, and the second was taken if it was clearly lower or a new form.", "open_forms": "Where one of the free ligand's lowest forms was closed by a hydrogen bond from an acidic OH, its open conformers were searched too, and the lowest was also given outer waters, unless it lay far higher.", "energies": "Final energies are single points by PySCF, in the def2-TZVPD basis with density fitting, in SMD's continuum of water at 25 °C, with SMD18's radii for Br and I and at least 2 Å for each metal. Elements past Kr have def2's scalar-relativistic core potentials, and there is no other relativity, no spin–orbit coupling and no counterpoise correction. The second continuum is C-PCM, with 1.2 times the van der Waals radii (1.32 Å for H, and at least 2.4 Å for metals) and no surface tensions. The values in a vacuum are on the same structures. There most ions with two or more negative charges don't bind their last electrons, which only the basis holds in. Open shells are unrestricted. Several fillings of the centre's open shell were tried where its levels lie close.", "water": "With outer waters, a water molecule's chemical potential is the step from (H₂O)₁₂ to (H₂O)₁₃, by the means of about 16 searches of each. Without them, it's that of one molecule in the continuum, at 55.34 mol/L.", "properties": "Charges, spins and Wiberg's bond orders are of ωB97M-V's orbitals in SMD, in intrinsic atomic orbitals that are built on the free atoms' Hartree–Fock orbitals. The frontier levels are that calculation's too, where the lowest empty one is often a diffuse state, and the dipole is about the centre of mass.", "tests": "Of 464 species that were searched again with twice the starts, 13 came out over 14 kJ/mol lower with outer waters, which is 2.5 powers of ten in a constant, and 13 as much higher. The largest fall was 25 kJ/mol. Of 925 searches of outer waters on ions that had several, 1 ended over 25 kJ/mol above their middle one, or the lower of two. Such a stray is left out, but wouldn't be noticed in a complex with a ligand, which nearly always has only one. In 189 reactions with no outer waters, ωB97M-V/def2-QZVPPD was 2.9 kJ/mol from the main method on average (4.2% of their free energies' mean size). In 189 reactions with no outer waters, ωB97M-V by Psi4 was 0.9 kJ/mol from the main method on average (1.3% of their free energies' mean size).", "runs": "The runs below include those on rival forms, whose warnings needn't apply to the forms that are used."}, "results": [{"model": "with 12 outer waters", "equation": "[WO(OH)₃(H₂O)₂] + C₃H₄O₄ ⇌ [WO(C₃H₂O₄)(OH)(H₂O)₂] + 2 H₂O", "known_error": "We found too few measured constants of this sort to check it. As a rough guide, this is the check of our binding constants. Against 553 binding constants that were measured, or follow from measured constants, ωB97M-V's values with 12 outer waters were 2.5 powers of ten off on average (50% of their mean size), with a mean error of +1.8.", "scatter": "Independent searches of one solute's outer waters scatter by about 6 kJ/mol, which here is a standard deviation of about 1.4 in the value.", "log₁₀ K of exchange": {"ωB97M-V": 5.9, "PBE0-D3(BJ)": 6.8, "r²SCAN-D4": 5.0}, "agreement": "The 3 methods agree in sign, and span 1.8, or 31% of ωB97M-V's value. They share the structures and the model of the water, whose errors aren't in that spread."}, {"model": "with no outer waters", "equation": "[WO(OH)₃(H₂O)₂] + C₃H₄O₄ ⇌ [WO(C₃H₂O₄)(OH)(H₂O)₂] + 2 H₂O", "known_error": "We found too few measured constants of this sort to check it. As a rough guide, this is the check of our binding constants. Against 553 binding constants that were measured, or follow from measured constants, ωB97M-V's values with no outer waters were 9.3 powers of ten off on average (185% of their mean size), with a mean error of +9.3.", "log₁₀ K of exchange": {"ωB97M-V": 6.3, "PBE0-D3(BJ)": 6.8, "r²SCAN-D4": 6.1, "LC-ωPBE-D3(BJ)": 7.3}, "agreement": "The 4 methods agree in sign, and span 1.2, or 19% of ωB97M-V's value. They share the structures and the model of the water, whose errors aren't in that spread.", "in_another_continuum": {"ωB97M-V in C-PCM": 5.6}}], "free_energy's_parts_kJ_per_mol": {"ωB97M-V energy in a vacuum": -13.3, "ωB97M-V SMD solvation": -12.9, "B3LYP-D4 nuclear motion, with spin and symmetry": -9.9, "total with no outer waters": -36.1, "ωB97M-V change to the model with outer waters": 2.7, "total with 12 outer waters": -33.4}, "species": [{"species": "[WO(OH)₃(H₂O)₂]", "spin": "doublet", "spins_tried": ["doublet"], "ωB97M-V_⟨S²⟩": 0.754, "coordination_number": 6, "shape": "distorted octahedral", "opposite_each_other": ["H₂O and O", "H₂O and OH", "OH and OH"], "bonds_to_the_centre": [{"donor": "O", "B3LYP-D4_lengths_Å": [1.729], "ωB97M-V_bond_orders": [1.73]}, {"donor": "OH", "B3LYP-D4_lengths_Å": [1.953, 1.985, 1.991], "ωB97M-V_bond_orders": [0.77, 0.68, 0.67]}, {"donor": "H₂O", "B3LYP-D4_lengths_Å": [2.185, 2.422], "ωB97M-V_bond_orders": [0.32, 0.18]}], "ωB97M-V_charges_e": {"W": 1.91, "O": -0.72, "OH, on average": -0.5, "H₂O, on average": 0.16}, "ωB97M-V_spin_on_the_centre": 0.96, "most_positive_proton": {"on": "O", "ωB97M-V_charge_e": 0.447, "B3LYP-D4_bond_length_Å": 0.973}, "ωB97M-V_levels_eV": {"highest filled": -7.814, "lowest empty": 0.632}, "ωB97M-V_dipole_D": 13.62, "ωB97M-V_SMD_solvation_energy_kJ_per_mol": -193.9, "B3LYP-D4_zero_point_energy_kJ_per_mol": 240.3, "symmetry_number": 1, "searched": {"relaxations by the learned potential": 264, "constitutions ranked by DFT": 16, "forms that DFT began to relax": 6}, "other_forms": [{"form": "[WO(OH)₃(H₂O)]", "spin": "doublet", "shape": "trigonal bipyramidal", "donors": {"OH": 3, "O": 1, "H₂O": 1}, "free_energy_above_it_with_no_outer_waters_kJ_per_mol": {"ωB97M-V": -7.4, "PBE0-D3(BJ)": -13.0, "r²SCAN-D4": -7.8, "LC-ωPBE-D3(BJ)": -9.9}}], "forms_compared_with_outer_waters": {"about": "Each is from its own search, and as DFT left it. Their free energies are by ωB97M-V and the learned potential's vibrations, and are unsure by about 10 kJ/mol. ", "forms": [{"form": "[WO(OH)₃(H₂O)₂]", "spin": "doublet", "shape": "octahedral", "donors": {"O": 1, "OH": 3, "H₂O": 2}, "free_energy_kJ_per_mol": 0}, {"form": "[WO(OH)₃(H₂O)]", "spin": "doublet", "shape": "trigonal bipyramidal", "donors": {"OH": 3, "O": 1, "H₂O": 1}, "free_energy_kJ_per_mol": 18}]}, "its_clusters_with_outer_waters": [{"hydrogen_bonds_given_to_the_outer_waters": 7, "hydrogen_bonds_taken_from_them": 5, "ωB97M-V_charge_on_them_e": 0.14, "B3LYP-D4_bonds_to_the_centre_Å": {"O": [1.739], "OH": [1.958, 1.996, 2.005], "H₂O": [2.163, 2.355]}, "ωB97M-V_chemical_potential_less_that_with_no_outer_waters_kJ_per_mol": -19.6}, {"hydrogen_bonds_given_to_the_outer_waters": 7, "hydrogen_bonds_taken_from_them": 6, "ωB97M-V_charge_on_them_e": 0.01, "B3LYP-D4_bonds_to_the_centre_Å": {"O": [1.724], "OH": [1.959, 2.006, 2.019], "H₂O": [2.142, 2.411]}, "ωB97M-V_chemical_potential_less_that_with_no_outer_waters_kJ_per_mol": -17.7}]}, {"species": "C₃H₄O₄", "spin": "singlet", "the_ligands'_movable_protons_are_on": {"carboxyl O": 2}, "most_positive_proton": {"on": "O", "ωB97M-V_charge_e": 0.434, "B3LYP-D4_bond_length_Å": 0.977}, "ωB97M-V_most_negative_donor's_charge_e": -0.59, "ωB97M-V_levels_eV": {"highest filled": -10.992, "lowest empty": 0.852}, "ωB97M-V_dipole_D": 4.01, "ωB97M-V_SMD_solvation_energy_kJ_per_mol": -56.5, "B3LYP-D4_zero_point_energy_kJ_per_mol": 200.4, "symmetry_number": 1, "searched": {"relaxations by the learned potential": 352, "constitutions ranked by DFT": 2, "forms that DFT began to relax": 8}, "other_forms": [{"form": "C₃H₄O₄", "spin": "singlet", "the_ligands'_movable_protons_are_on": {"carboxyl O": 2}, "conformation": "closed by a hydrogen bond from an acidic OH to another of its oxygens", "free_energy_above_it_with_no_outer_waters_kJ_per_mol": {"ωB97M-V": -3.6, "PBE0-D3(BJ)": -7.9, "r²SCAN-D4": -8.0, "LC-ωPBE-D3(BJ)": -5.3}}], "forms_compared_with_outer_waters": {"about": "Each is from its own search, and as DFT left it. Their free energies are by ωB97M-V and the learned potential's vibrations, and are unsure by about 10 kJ/mol. ", "forms": [{"form": "C₃H₄O₄", "spin": "singlet", "the_ligands'_movable_protons_are_on": {"carboxyl O": 2}, "free_energy_kJ_per_mol": 0}, {"form": "C₃H₄O₄", "spin": "singlet", "the_ligands'_movable_protons_are_on": {"carboxyl O": 2}, "conformation": "closed by a hydrogen bond from an acidic OH to another of its oxygens", "free_energy_kJ_per_mol": 7}]}, "its_clusters_with_outer_waters": [{"hydrogen_bonds_given_to_the_outer_waters": 2, "hydrogen_bonds_taken_from_them": 4, "ωB97M-V_charge_on_them_e": 0.11, "ωB97M-V_chemical_potential_less_that_with_no_outer_waters_kJ_per_mol": 4.6}, {"hydrogen_bonds_given_to_the_outer_waters": 2, "hydrogen_bonds_taken_from_them": 5, "ωB97M-V_charge_on_them_e": 0.05, "ωB97M-V_chemical_potential_less_that_with_no_outer_waters_kJ_per_mol": -3.6}, {"hydrogen_bonds_given_to_the_outer_waters": 2, "hydrogen_bonds_taken_from_them": 3, "ωB97M-V_charge_on_them_e": 0.13, "ωB97M-V_chemical_potential_less_that_with_no_outer_waters_kJ_per_mol": 4.9}]}, {"species": "[WO(C₃H₂O₄)(OH)(H₂O)₂]", "spin": "doublet", "spins_tried": ["doublet"], "ωB97M-V_⟨S²⟩": 0.755, "coordination_number": 6, "shape": "distorted octahedral", "opposite_each_other": ["H₂O and O", "H₂O and carboxyl O of C₃H₂O₄", "OH and carboxyl O of C₃H₂O₄"], "bonds_to_the_centre": [{"donor": "carboxyl O of C₃H₂O₄", "B3LYP-D4_lengths_Å": [2.005, 2.051], "ωB97M-V_bond_orders": [0.59, 0.5]}, {"donor": "O", "B3LYP-D4_lengths_Å": [1.712], "ωB97M-V_bond_orders": [1.85]}, {"donor": "OH", "B3LYP-D4_lengths_Å": [1.949], "ωB97M-V_bond_orders": [0.77]}, {"donor": "H₂O", "B3LYP-D4_lengths_Å": [2.142, 2.342], "ωB97M-V_bond_orders": [0.37, 0.21]}], "ωB97M-V_charges_e": {"W": 1.92, "C₃H₂O₄": -1.21, "OH": -0.45, "O": -0.63, "H₂O, on average": 0.19}, "ωB97M-V_spin_on_the_centre": 0.97, "most_positive_proton": {"on": "O", "ωB97M-V_charge_e": 0.456, "B3LYP-D4_bond_length_Å": 0.974}, "ωB97M-V_levels_eV": {"highest filled": -8.438, "lowest empty": 0.188}, "ωB97M-V_dipole_D": 14.67, "ωB97M-V_SMD_solvation_energy_kJ_per_mol": -201.7, "B3LYP-D4_zero_point_energy_kJ_per_mol": 316.0, "symmetry_number": 0.5, "searched": {"relaxations by the learned potential": 220, "constitutions ranked by DFT": 27, "forms that DFT began to relax": 9}, "other_forms": [{"form": "[WO(C₃H₂O₄)(OH)(H₂O)]", "spin": "doublet", "shape": "trigonal bipyramidal", "donors": {"carboxyl O of C₃H₂O₄": 2, "O": 1, "H₂O": 1, "OH": 1}, "free_energy_above_it_with_no_outer_waters_kJ_per_mol": {"ωB97M-V": 18.6, "PBE0-D3(BJ)": 12.1, "r²SCAN-D4": 17.4, "LC-ωPBE-D3(BJ)": 16.1}}], "B3LYP-D4_harmonic_wavenumbers_cm⁻¹": "50 53 86 102 131 154 163 171 181 192 194 239 255 262 269 298 319 352 361 380 420 448 456 560 581 598 646 709 739 769 816 945 966 978 983 1162 1264 1304 1342 1388 1569 1584 1673 1705 3043 3170 3705 3745 3756 3778 3824", "B3LYP-D4_atoms_Å": "W 0.000 0.000 0.000; O -1.216 -0.527 -1.505; C -1.110 -1.486 -2.402; O -1.896 -1.562 -3.336; C -0.016 -2.522 -2.207; C 1.375 -2.000 -1.871; O 1.466 -1.060 -0.966; O 2.370 -2.481 -2.403; H 0.037 -3.167 -3.090; H -0.326 -3.142 -1.345; O -1.103 1.572 0.335; O -0.441 -1.126 1.212; O 0.886 1.470 -1.593; O 1.496 0.972 1.185; H -1.944 1.641 -0.145; H 1.802 1.323 -1.883; H 0.804 2.421 -1.411; H 1.378 1.913 1.407; H 2.433 0.842 0.954", "its_clusters_with_outer_waters": [{"hydrogen_bonds_given_to_the_outer_waters": 5, "hydrogen_bonds_taken_from_them": 5, "ωB97M-V_charge_on_them_e": 0.16, "B3LYP-D4_bonds_to_the_centre_Å": {"carboxyl O of C₃H₂O₄": [2.028, 2.084], "O": [1.726], "OH": [1.944], "H₂O": [2.088, 2.251]}, "ωB97M-V_chemical_potential_less_that_with_no_outer_waters_kJ_per_mol": -32.1}], "the_first_cluster's_B3LYP-D4_atoms_Å": "W 0.000 0.000 0.000; O -1.140 -1.120 -1.249; C -0.826 -2.166 -1.963; O -1.487 -2.480 -2.953; C 0.353 -3.006 -1.511; C 1.656 -2.255 -1.277; O 1.628 -1.139 -0.629; O 2.719 -2.751 -1.676; H 0.520 -3.822 -2.221; H 0.077 -3.443 -0.534; O -1.398 1.351 -0.013; O -0.233 -0.850 1.484; O 0.621 0.918 -1.959; O 1.262 1.482 0.756; H -1.942 1.472 -0.838; H 1.600 0.952 -2.125; H 0.292 1.847 -2.119; H 1.008 2.446 0.611; H 2.263 1.403 0.623; O -2.593 1.994 -2.345; H -2.619 1.219 -2.957; H -1.806 2.513 -2.598; O -0.071 3.474 -2.368; H 0.780 3.650 -2.838; H 0.088 3.779 -1.447; O 3.272 1.248 -2.302; H 3.779 0.576 -2.783; H 3.598 1.225 -1.369; O 0.512 3.976 0.326; H -0.329 4.000 0.856; H 1.071 4.696 0.656; O 2.427 3.606 -3.533; H 2.827 2.818 -3.099; H 2.983 4.353 -3.264; O -1.852 3.512 1.514; H -1.803 3.284 2.455; H -1.751 2.649 1.030; O 3.822 1.258 0.374; H 4.348 1.981 0.747; H 4.096 0.421 0.863; O -2.852 -0.234 -3.961; H -2.400 -1.034 -3.608; H -2.510 -0.130 -4.862; O 2.109 -2.263 2.373; H 1.290 -1.790 2.120; H 2.043 -2.379 3.333; O 2.893 -5.115 -3.141; H 2.824 -4.283 -2.622; H 3.842 -5.228 -3.297; O 4.457 -0.996 1.588; H 3.619 -1.435 1.865; H 4.773 -1.507 0.804; O 5.237 -2.241 -0.743; H 5.666 -1.572 -1.298; H 4.335 -2.354 -1.130"}], "run_times": ["a search by a learned potential (OrbMol-v2, with a cheap continuum), with single points by B3LYP-D4 in C-PCM water in PySCF, 3 runs (3 to 14 atoms): 18 to 197 s each on 8 vCPUs (AMD EPYC, Intel Xeon).", "relaxation of the likeliest forms by B3LYP-D4 in C-PCM water, in PySCF, 2 runs (14 to 19 atoms): 306 to 1,164 s each on 8 vCPUs (AMD EPYC).", "a search by a learned potential (OrbMol-v2, with a cheap continuum), with single points and forces by B3LYP-D4 in C-PCM water in PySCF, 2 runs (11 to 17 atoms): 156 to 169 s each on 8 vCPUs (AMD EPYC, Intel Xeon).", "relaxation of the likeliest forms by B3LYP-D4 in C-PCM water, in PySCF, 3 runs (3 to 11 atoms): 17 to 144 s each on 4 vCPUs (AMD EPYC).", "vibrations by B3LYP-D4 in C-PCM water, in PySCF, 4 runs (3 to 11 atoms): 5 to 345 s each on 4 vCPUs (AMD EPYC).", "def2-TZVPD single points in PySCF, in four functionals in SMD water, and in ωB97M-V also in C-PCM and a vacuum, 14 runs (3 to 19 atoms): 11 to 1,200 s each on 4 vCPUs (AMD EPYC, Intel Xeon).", "vibrations by B3LYP-D4 in C-PCM water, in PySCF, 3 runs (14 to 19 atoms): 214 to 606 s each on 16 vCPUs (AMD EPYC, Intel Xeon).", "a search of outer waters by a learned potential (OrbMol-v2, with a cheap continuum), 11 runs (47 to 55 atoms): 587 to 1,184 s each on 32 vCPUs (AMD EPYC, Intel Xeon).", "relaxation with outer waters by B3LYP-D4 in C-PCM water, in PySCF, 14 runs (47 to 50 atoms): 398 to 2,383 s each on 16 vCPUs (AMD EPYC, Intel Xeon).", "a search of outer waters by a learned potential (OrbMol-v2, with a cheap continuum), with a closed-shell stand-in for the centre, 5 runs (47 to 55 atoms): 618 to 1,894 s each on 32 vCPUs (AMD EPYC, Intel Xeon).", "def2-TZVPD single points in PySCF, in three functionals in SMD water, 10 runs (47 to 50 atoms): 655 to 1,819 s each on 16 vCPUs (AMD EPYC, Intel Xeon).", "vibrations with outer waters by B3LYP-D4 in C-PCM water, in PySCF, 13 runs (47 to 55 atoms): 1,382 to 4,044 s each on 32 vCPUs (AMD EPYC, Intel Xeon).", "a search by a learned potential (OrbMol-v2, with a cheap continuum), with single points and forces by B3LYP-D4 in C-PCM water in PySCF (22 atoms): 1,004 s on 16 vCPUs (AMD EPYC).", "relaxation with outer waters by B3LYP-D4 in C-PCM water, in PySCF, 2 runs (55 atoms): 1,292 to 1,436 s each on 32 vCPUs (AMD EPYC, Intel Xeon).", "def2-TZVPD single points in PySCF, in three functionals in SMD water (55 atoms): 1,328 s on 32 vCPUs (AMD EPYC)."]}